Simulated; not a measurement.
{"step": "CH3CH(CH3)NCHCH* → CH3C(CH3)NCHCH* + H*", "face": "NiAl(100)", "about": "Part of a network of reactions for the thermal atomic layer deposition of NiAl on itself. The slab was cut from the crystal at rev-vdW-DF2's lattice (a = 2.881 Å), and is 8.6 Å thick, with its lowest 57% of atoms held and Al outermost. In rev-vdW-DF2 its surface energy is 26% above that of the lowest face that was tried, (110), at chemical potentials midway between those of the film's equilibria with its two neighbouring solids. In rev-vdW-DF2's tests of this slab with Cl, CO and an adatom, a finer k-mesh than the energies' moved an energy of adsorption by up to 0.02 eV (1.4%), a wider cell (where the site was the same) by 0.007 eV (0.4%), and more held layers by 0.03 eV (1.9%), where the percentages are of those energies' mean size.", "method": "Plane-wave PAW DFT in our DFT code. rev-vdW-DF2 made the structures and vibrations, from starts that learned potentials proposed, and r²SCAN+rVV10, optB88-vdW and RPBE are single points on those structures. optB88-vdW is close kin to rev-vdW-DF2, so their agreement shows little, and RPBE has no dispersion, so it binds large fragments too weakly. A star marks what is adsorbed. Each fragment is alone in its cell on a clean face, where a film that grows is crowded and rough. Energies are electronic, with no zero-point energy unless they say so. The slab is Al48Ni36, with its lowest 48 atoms held, in a cell of 1.00 nm² by 27.5 Å, with a dipole correction. Its k-mesh is 2×2 shifted for structures and 3×3 shifted for energies, which are extrapolated from a Gaussian smearing of 0.2 eV. Each energy had a search for lower electronic states. rev-vdW-DF2's also tested for a magnet, and the other methods have spin only where it found one. Wavenumbers are with the slab held still, so by the reduced mass the stretch of a bond to one of its atoms is too low, by up to about half where that atom is much the lighter. Reactants and products are each at their lowest found, and apart, from runs that aren't among those timed here. Atoms count as bonded within 1.22 times the sum of their covalent radii plus 0.1 Å, and hollows of different stacking aren't told apart.", "search": "The learned potential PET-MAD began 18 scans and 40 guesses with the bonds half made, and refined the lowest, which it also tried at 24 other places. Another learned potential climbed from 32 copies of the lowest tops. DFT tried 2 of the lowest paths, and a lower one may exist. Moves between sites and conformers are taken to be faster than the step. One calculator jumped between all these structures, which is the likely cause of any warning on its trajectory's energy.", "known_errors": ["Against 15 barriers of small molecules on Ru, Rh, Ir and NiAl, derived from measurements (three are those of functionals that match molecular beams, one of them RPBE), the mean absolute error was 0.41 eV (46% of the mean size) in rev-vdW-DF2, 0.50 (55%) in r²SCAN+rVV10, 0.35 (39%) in optB88-vdW and 0.16 (18%) in RPBE. On average rev-vdW-DF2 put the 7 from the gas 0.56 eV (77%) too low, the 5 splittings on the surface 0.29 eV (31%) too low and the 3 recombinations 0.28 eV (22%) too high. In rev-vdW-DF2, 29 differences between them of over 0.2 eV (0.87 on average) were 58% off, and 86% had the right sign. So rev-vdW-DF2 missed our pass mark (0.2 eV and 25%, with differences under 50% off and 85% right in sign). RPBE met it. Trends between faces are barely tested. No measured case had a halogen, a precursor or a large ligand, or was on Mo or a silicide.", "A random 162 steps were searched again on PET-MAD alone, about three times as hard and from another seed. In rev-vdW-DF2 its top was over 0.1 eV lower (about 14% of a typical barrier) in 24, and that much higher in 11. Only 10 of the lower ones were converged saddles that lead to the products, and those were at most 0.5 eV lower.", "As a test of the program alone, VASP made r²SCAN+rVV10 single points on the same structures for 1099 steps of smaller fragments without spin. Its barriers differed from our DFT code's by a mean 0.004 eV (0.6% of their mean size), and by at most 0.03."], "outcome": "The top is a saddle that was converged on DFT's forces, with a negative curvature along its mode. DFT relaxations from its two sides gave the structures before and after it. Those could stop at 0.05 eV/Å, so either may be a shelf and no true minimum.", "top_above_the_reactants_eV": {"rev-vdW-DF2": 0.87, "r²SCAN+rVV10": 0.97, "optB88-vdW": 0.88, "RPBE": 1.11, "range": "0.24 eV, 25% of their mean size (0.10 eV without RPBE)"}, "reaction_energy_eV": {"rev-vdW-DF2": 0.27, "r²SCAN+rVV10": 0.31, "optB88-vdW": 0.24, "RPBE": 0.33, "range": "0.09 eV, 31% of their mean size (0.07 eV without RPBE)", "signs": "agree"}, "rates": {"about": "By transition-state theory, at kT/h over the highest in free energy of the top and the two sides, with no tunnelling, diffusion or count of equivalent paths. Where two fragments meet, a constant is per site, and is to be multiplied by both coverages. The adsorbate's atoms vibrate harmonically on a rigid slab, with imaginary modes and those under 50 cm⁻¹ raised to that, which understates the entropy of what is loosely bound.", "°C": [200, 300, 400], "forward": {"rev-vdW-DF2_zero_point_change_to_the_top_eV": -0.21, "rev-vdW-DF2_prefactor_over_the_top_at_300_°C_per_s": "9.2e+11", "log10_rate_constant_per_s": {"rev-vdW-DF2": [4.9, 6.2, 7.1], "r²SCAN+rVV10": [3.8, 5.3, 6.3], "optB88-vdW": [4.8, 6.1, 7.0], "RPBE": [2.4, 4.1, 5.3], "range": [2.5, 2.1, 1.8], "range_without_RPBE": [1.1, 0.9, 0.8]}}, "backward": {"rev-vdW-DF2_zero_point_change_to_the_top_eV": -0.03, "rev-vdW-DF2_prefactor_over_the_top_at_300_°C_per_s": "9.9e+11", "log10_rate_constant_per_s": {"rev-vdW-DF2": [5.9, 7.0, 7.7], "r²SCAN+rVV10": [5.3, 6.5, 7.3], "optB88-vdW": [5.5, 6.7, 7.4], "RPBE": [4.1, 5.5, 6.4], "range": [1.8, 1.5, 1.3], "range_without_RPBE": [0.6, 0.5, 0.4]}}}, "in_rev-vdW-DF2": {"apart": {"CH3CH(CH3)NCHCH*": "C to 2 Al; N to 1 Al", "CH3C(CH3)NCHCH*": "C to 2 Al; C to 1 Al; N to 1 Al", "H*": "H to 1 Al"}, "along_the_path": {"before": {"eV_against_the_top_on_the_structures_mesh": -0.15, "parting_C6–H7_Å": 1.16, "bonded": "C to 2 Al; C to 1 Al; N to 1 Al"}, "top": {"eV_against_the_top_on_the_structures_mesh": 0.0, "parting_C6–H7_Å": 1.54, "bonded": "C to 2 Al; C to 1 Al; N to 1 Al; H to 1 Al"}, "after": {"eV_against_the_top_on_the_structures_mesh": -0.52, "parting_C6–H7_Å": 3.08, "bonded": "C to 2 Al; C to 1 Al; N to 1 Al; H to 1 Al"}}, "at_the_top": {"bonds_to_the_slab_Å": {"C1–Al(s)": [2.01, 2.06], "C3–Al(s)": [2.09], "N5–Al(s)": [1.92], "H7–Al(s)": [1.75]}, "own_bonds_Å": {"C1–C3": 1.55, "C3–N5": 1.48, "N5–C6": 1.36, "C6–C8": 1.51, "C6–C12": 1.51}, "bader_charge_e": -2.81, "bader_charges_e": {"C1": -1.28, "C3": -0.28, "N5": -1.33, "C6": 0.49, "C8": 0.02, "C12": 0.03}, "work_function_eV": {"clean": 4.22, "with_it": 3.69}, "largest_move_of_a_slab_atom_Å": 0.23, "wavenumbers_cm-1": "664i 85 130 149 197 211 220 248 320 366 410 445 506 526 560 631 719 805 823 872 919 925 957 985 1025 1063 1118 1215 1242 1251 1341 1353 1395 1411 1416 1437 1457 2898 2919 2927 2952 2977 2988 3008 3030", "structure_Å": "C1 0.00 0.00 1.49; H2 -0.52 0.24 2.44; C3 1.39 -0.63 1.73; H4 1.83 -0.23 2.66; N5 1.30 -2.11 1.80; C6 2.09 -2.89 2.59; H7 3.12 -3.60 1.70; C8 3.06 -2.23 3.54; H9 3.70 -1.50 3.03; H10 2.50 -1.69 4.33; H11 3.69 -2.98 4.02; C12 1.45 -4.16 3.11; H13 0.82 -4.63 2.35; H14 0.80 -3.90 3.97; H15 2.21 -4.88 3.44; Al(s) 0.18 1.42 0.09; Al(s) -1.25 -0.87 0.11; Al(s) 2.56 -0.22 0.05; Al(s) 0.96 -2.60 -0.02; Al(s) 3.45 -4.15 0.07"}}, "run_times": ["a search for a fragment's poses with the learned potential PET-MAD (99 atoms): 689 s on 16 vCPUs (AMD EPYC).", "a search for a step's saddles with the learned potential PET-MAD (99 atoms): 831 s on 16 vCPUs (Intel Xeon).", "rev-vdW-DF2 search for a saddle and its ends in our DFT code, with the learned potential PET-MAD choosing the steps (99 atoms): 420 s on 16 vCPUs (Intel Xeon).", "rev-vdW-DF2 relaxation of a slab in our DFT code (84 atoms): 53 s on 16 vCPUs (Intel Xeon).", "rev-vdW-DF2 single point on a slab in our DFT code, with a search for lower electronic states, 3 runs (84 to 99 atoms): 37 to 256 s each on 16 vCPUs (AMD EPYC, Intel Xeon).", "r²SCAN+rVV10 single point on a slab in our DFT code, with a search for lower electronic states, 2 runs (84 to 99 atoms): 130 to 166 s each on 16 vCPUs (AMD EPYC).", "optB88-vdW single point on a slab in our DFT code, with a search for lower electronic states, 2 runs (84 to 99 atoms): 67 to 73 s each on 16 vCPUs (Intel Xeon).", "RPBE single point on a slab in our DFT code, with a search for lower electronic states, 2 runs (84 to 99 atoms): 44 to 50 s each on 16 vCPUs (AMD EPYC, Intel Xeon).", "searches for saddles and their ends with a learned potential, and not DFT (99 atoms): 26 s on one shared H100.", "rev-vdW-DF2 force constants of an adsorbate by finite differences in our DFT code, 3 runs (99 atoms): 354 to 583 s each on 16 vCPUs (AMD EPYC)."]}